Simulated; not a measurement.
{"material": "amorphous SiO₂/largely crystalline HfO₂ with an oxide layer of 50% Al and 50% Ho, at 10.9×10¹⁴ cations/cm²", "family": "thinner and thicker dipole layers between amorphous silica and largely crystalline hafnia", "design": {"dopant": "Al", "codopant": "Ho", "share": 50, "cations": 12}, "added_cations_1e14_per_cm2": {"Al": 5.44, "Ho": 5.44}, "method": "Learned potentials made this structure. NEP89 quenched the two films, and PET-MAD relaxed them, and then, with every mass set to 25 u, melted the middle of the stack at 5000 K, held it at 3200 K for 4.5 ps, cooled it to 1400 K in 9 ps and then to 100 K, and relaxed it. r²SCAN in our DFT code at 500 eV (PAW, Γ point, dipole correction) then relaxed it for up to 12 steps, towards 0.12 eV/Å. Atoms tagged 0 stayed where the potentials put them, and those tagged 2 moved as one body. The undoped stacks' and crystalline oxides' values were calculated beforehand in our DFT code, with the same PAW files. A threshold shift is the vacuum step of a blank, which is the same stack with a layer of HfO₂, less this stack's. The learned potential is poor for open 4f shells, so it melted Y in place of Ho, and only the DFT relaxation tells the two apart. There Ho is trivalent, with its 4f electrons held in the core, so their levels are left out of the gap. The blank's layer has as many cations as this one. What HSE06 adds to the blank is taken from a blank with eight. No cell was tested for whether bonds still join the silica to the hafnia.", "check_against_measurements": "At this dose the method failed its check. With La, Al and Y, mean shifts from the blank were 0.37 V off, where predicting no shift gives 0.29, though the three came out in the measured order. From the stack with no layer, which wasn't the check's zero, they were 0.20 V off. The measured values were interpolated or scaled from other doses, and the other elements and quantities are unchecked at this one. Measured with Al alone, in other stacks: +40 mV for each 10¹⁴/cm² (Suarez-Segovia et al., IEEE Electron Device Letters), and +0.12 V for 0.56 nm of its oxide (Zheng et al., IEEE Transactions on Electron Devices, 2022). No measured shift was compared for Ho.", "limits": "There is no silicon channel, gate metal or fixed charge, and the layer was put at the interface by hand. The potentials have no explicit long-range electrostatics. PET-MAD's energies favour large dipoles more than r²SCAN's do, so it probably exaggerates differences between layers. The slab's free faces can set its gap. The melt's height is fixed by an assumed volume for each oxide, which the added thickness mostly repeats.", "note": "This is one small glass. Its step scatters from glass to glass by 0.6 to 1.2 V, depending on the layer, so only the mean of many is a prediction. A state's shares are as our DFT code divides it among the atoms, and another division would give other shares.", "caution": "Some of these results are doubtful; see the notes after them.", "zero_of_the_shifts": "The blank only adds HfO₂ to HfO₂, which should shift nothing, yet its vacuum step lies 0.41 ± 0.05 V from that of the stack with no layer, for an unknown cause. So the zero of these shifts is unsure by about that much, and those from the blank were mostly more negative than the measured ones. This layer's mean shift is negative from the blank and positive from the stack with no layer, so the calculation doesn't show which way it moves a threshold.", "threshold_shift_of_all_cells_V": {"mean": -0.282, "standard_error": 0.087, "cells": 128, "mean_from_the_stack_with_no_layer": 0.128}, "r2SCAN": {"vacuum_step_hafnia_less_silica_eV": -0.692, "slab_gap_eV": 4.405, "highest_filled_state_shares": {"O": 0.95, "Si": 0.0, "Hf": 0.04, "Al": 0.0, "Ho": 0.01}, "lowest_empty_state_shares": {"O": 0.61, "Si": 0.08, "Hf": 0.18, "Al": 0.05, "Ho": 0.09}, "threshold_shift_V": -0.746, "largest_force_left_eV_per_angstrom": 0.089, "dopants": {"Al": {"effective_coordination_number": 4.21, "oxygen_bond_angstrom": 1.801, "share_of_its_oxygens_on_Si": 0.33, "share_of_its_oxygens_on_Hf": 0.52}, "Ho": {"effective_coordination_number": 5.88, "oxygen_bond_angstrom": 2.275, "share_of_its_oxygens_on_Si": 0.18, "share_of_its_oxygens_on_Hf": 0.76}}, "Si_O_Si_bridges": 42, "oxygens_on_one_Si": 12, "O_O_bonds": 0}, "structure_from_the_learned_potentials": {"cell_angstrom": [10.5, 10.5, 30.0], "elements": "O Si Si O O Si Si O O Si O O O O O O Si Si O O O O O Si O O O O O Si O O Si Si Si O O O O O Si O Si O O Si O Si O O O O O O Si Si Si O Si O Si O O O O O Si Si Si O O O O O Hf O O O O O Hf O Hf O Hf O O O O Hf O O O O O Hf O Hf Hf O Hf O O Hf Hf O O O O Hf O O Hf O O Hf Hf O Hf Hf O Hf Hf O O O Hf O O O O Hf O Hf O O Hf Hf O O O O O O Al O Ho O Al Al Al O O O O Ho O O O O O O O Al Ho Ho O Ho O O O O Al Ho", "tags": "100010010110110111110011000011111010011100101100100110011100101100100111222212212121221211222221122221211212112212211212111111212112211222111111111111111111111111111111111111", "positions_angstrom": [[0.426, 3.819, 10.471], [0.858, 0.258, 6.622], [0.683, 7.931, 6.274], [0.767, 7.976, 7.904], [3.839, 0.233, 15.752], [5.648, 7.048, 6.528], [1.409, 3.101, 6.687], [4.033, 7.765, 11.783], [6.904, 7.275, 5.476], [2.445, 1.695, 12.732], [10.119, 10.024, 12.34], [8.52, 2.298, 8.149], [7.841, 1.472, 13.585], [5.471, 0.164, 11.881], [2.857, 6.079, 7.994], [3.842, 1.909, 13.543], [2.48, 7.828, 11.15], [9.482, 5.178, 15.909], [9.111, 5.359, 11.588], [2.137, 8.934, 10.032], [10.346, 3.455, 6.428], [1.143, 9.414, 5.74], [1.459, 2.427, 13.877], [9.238, 9.445, 11.1], [4.306, 6.373, 5.872], [8.108, 4.556, 6.928], [7.948, 8.412, 7.561], [8.141, 2.042, 5.676], [7.921, 10.311, 11.111], [7.504, 2.512, 9.444], [6.931, 3.837, 12.846], [2.179, 6.404, 10.481], [5.19, 6.536, 11.444], [8.178, 8.204, 5.94], [6.396, 0.08, 10.611], [1.36, 10.481, 8.145], [1.685, 6.778, 5.746], [2.197, 2.09, 11.148], [6.192, 9.351, 9.535], [5.058, 8.815, 14.184], [8.206, 0.493, 6.23], [6.148, 6.028, 7.676], [8.028, 2.696, 12.524], [6.993, 0.261, 7.324], [4.951, 5.845, 12.913], [0.979, 9.481, 13.032], [1.627, 2.932, 8.274], [8.802, 3.104, 6.753], [10.051, 9.614, 9.725], [5.395, 8.51, 7.258], [6.852, 3.969, 9.179], [8.2, 2.514, 10.906], [4.704, 6.015, 10.009], [9.749, 0.4, 6.744], [2.838, 5.842, 6.4], [1.796, 3.138, 9.918], [8.293, 6.496, 10.806], [9.038, 7.859, 11.219], [6.639, 9.308, 7.993], [1.596, 1.596, 6.054], [10.332, 4.344, 11.907], [2.412, 4.269, 6.114], [6.77, 6.759, 11.346], [6.354, 1.398, 9.64], [9.667, 7.594, 5.75], [8.064, 9.692, 5.235], [3.211, 5.626, 9.5], [0.899, 9.18, 8.995], [7.376, 5.182, 8.245], [8.283, 6.124, 9.226], [9.592, 3.162, 12.819], [3.104, 4.081, 9.869], [4.624, 6.534, 22.954], [4.293, 8.284, 24.765], [3.145, 10.034, 24.339], [7.102, 4.784, 24.718], [0.723, 4.758, 21.121], [9.546, 8.287, 24.762], [7.145, 10.037, 22.759], [2.733, 7.089, 14.696], [0.481, 1.284, 23.232], [0.693, 6.41, 19.149], [5.738, 4.783, 23.24], [8.546, 8.159, 20.466], [3.148, 3.034, 24.336], [1.85, 4.789, 24.715], [8.008, 5.212, 15.224], [7.151, 6.528, 22.757], [6.031, 4.828, 21.149], [4.719, 8.265, 19.317], [4.621, 3.034, 22.946], [4.619, 10.037, 22.954], [9.872, 6.538, 22.949], [1.849, 1.284, 24.705], [9.546, 4.789, 24.765], [2.086, 10.089, 20.591], [3.466, 6.503, 18.953], [8.401, 6.534, 24.342], [5.736, 1.286, 23.244], [9.544, 1.28, 24.76], [8.399, 3.035, 24.347], [6.081, 6.641, 19.182], [1.896, 3.038, 22.752], [1.952, 2.954, 20.688], [6.252, 4.79, 14.446], [7.151, 3.035, 22.761], [5.002, 4.766, 17.432], [9.872, 3.038, 22.957], [0.86, 3.136, 19.005], [7.45, 9.982, 20.557], [9.865, 10.034, 22.944], [7.104, 8.284, 24.711], [10.023, 4.66, 19.261], [1.896, 10.031, 22.752], [1.9, 6.534, 22.752], [7.419, 2.952, 20.571], [4.886, 4.973, 19.452], [4.29, 1.289, 24.764], [2.481, 9.923, 17.058], [3.148, 6.533, 24.34], [3.224, 4.579, 20.538], [3.062, 2.168, 15.663], [2.064, 6.516, 20.59], [9.038, 1.024, 16.634], [8.683, 3.132, 18.971], [8.524, 1.203, 20.614], [0.486, 4.788, 23.238], [5.991, 8.293, 21.148], [1.852, 8.286, 24.709], [6.064, 9.798, 19.099], [0.779, 8.349, 20.985], [8.399, 10.034, 24.341], [7.102, 1.288, 24.72], [7.337, 6.608, 20.759], [3.205, 1.391, 20.559], [4.292, 4.78, 24.759], [0.485, 8.288, 23.234], [5.734, 8.285, 23.24], [6.411, 1.471, 17.396], [6.077, 1.274, 21.066], [8.533, 5.002, 20.595], [3.436, 9.951, 18.839], [0.739, 1.231, 21.091], [10.216, 3.744, 15.463], [1.133, 7.616, 15.239], [0.977, 4.911, 12.864], [5.589, 0.463, 14.012], [5.899, 3.202, 19.159], [1.17, 4.282, 14.48], [5.565, 3.041, 17.19], [5.602, 8.391, 15.841], [1.483, 8.171, 16.881], [0.627, 9.17, 14.56], [8.551, 9.972, 18.611], [1.493, 8.088, 12.387], [4.89, 1.15, 19.161], [5.334, 6.578, 15.282], [0.131, 6.166, 15.23], [3.269, 8.294, 20.749], [6.887, 9.528, 16.032], [5.554, 3.214, 15.379], [9.394, 5.462, 17.482], [2.106, 0.102, 12.825], [4.26, 7.285, 13.866], [3.487, 6.132, 16.688], [10.18, 8.348, 18.961], [3.884, 2.371, 17.471], [9.921, 1.336, 18.784], [4.418, 8.24, 17.149], [2.564, 4.25, 15.547], [1.473, 1.11, 16.357], [0.965, 10.116, 18.827], [7.566, 0.154, 17.197], [9.919, 1.574, 14.861]]}, "structure_after_r2SCAN": {"cell_angstrom": [10.5, 10.5, 30.0], "elements": "O Si Si O O Si Si O O Si O O O O O O Si Si O O O O O Si O O O O O Si O O Si Si Si O O O O O Si O Si O O Si O Si O O O O O O Si Si Si O Si O Si O O O O O Si Si Si O O O O O Hf O O O O O Hf O Hf O Hf O O O O Hf O O O O O Hf O Hf Hf O Hf O O Hf Hf O O O O Hf O O Hf O O Hf Hf O Hf Hf O Hf Hf O O O Hf O O O O Hf O Hf O O Hf Hf O O O O O O Al O Ho O Al Al Al O O O O Ho O O O O O O O Al Ho Ho O Ho O O O O Al Ho", "tags": "100010010110110111110011000011111010011100101100100110011100101100100111222212212121221211222221122221211212112212211212111111212112211222111111111111111111111111111111111111", "positions_angstrom": [[0.446, 3.864, 10.4], [0.858, 0.258, 6.622], [0.683, 7.931, 6.274], [0.767, 7.976, 7.904], [4.023, 0.268, 15.565], [5.648, 7.048, 6.528], [1.409, 3.101, 6.687], [4.073, 7.749, 11.697], [6.904, 7.275, 5.476], [2.444, 1.687, 12.672], [10.088, 10.027, 12.419], [8.52, 2.298, 8.149], [7.866, 1.568, 13.454], [5.452, 0.223, 11.84], [2.857, 6.079, 7.994], [3.837, 1.925, 13.445], [2.506, 7.816, 11.096], [9.562, 5.164, 15.782], [9.203, 5.445, 11.553], [2.185, 8.907, 9.965], [10.346, 3.455, 6.428], [1.143, 9.414, 5.74], [1.448, 2.396, 13.812], [9.24, 9.493, 11.126], [4.306, 6.373, 5.872], [8.108, 4.556, 6.928], [7.948, 8.412, 7.561], [8.141, 2.042, 5.676], [7.929, 10.359, 11.092], [7.501, 2.516, 9.416], [6.994, 3.972, 12.692], [2.201, 6.375, 10.469], [5.23, 6.492, 11.344], [8.178, 8.204, 5.94], [6.394, 0.105, 10.597], [1.36, 10.481, 8.145], [1.685, 6.778, 5.746], [2.166, 2.067, 11.094], [6.206, 9.361, 9.534], [5.156, 8.851, 13.99], [8.206, 0.493, 6.23], [6.148, 6.028, 7.676], [8.05, 2.8, 12.411], [6.993, 0.261, 7.324], [4.975, 5.785, 12.778], [1.004, 9.468, 13.002], [1.627, 2.932, 8.274], [8.802, 3.104, 6.753], [10.107, 9.667, 9.783], [5.395, 8.51, 7.258], [6.852, 3.969, 9.179], [8.266, 2.53, 10.828], [4.728, 5.998, 9.917], [9.749, 0.4, 6.744], [2.838, 5.842, 6.4], [1.806, 3.137, 9.894], [8.332, 6.531, 10.764], [9.026, 7.911, 11.189], [6.639, 9.308, 7.993], [1.596, 1.596, 6.054], [10.401, 4.402, 11.841], [2.412, 4.269, 6.114], [6.797, 6.766, 11.256], [6.351, 1.416, 9.62], [9.667, 7.594, 5.75], [8.064, 9.692, 5.235], [3.222, 5.599, 9.482], [0.899, 9.18, 8.995], [7.376, 5.182, 8.245], [8.319, 6.119, 9.193], [9.618, 3.238, 12.734], [3.132, 4.056, 9.853], [5.067, 6.386, 22.526], [4.737, 8.136, 24.337], [3.588, 9.886, 23.911], [7.546, 4.636, 24.29], [1.158, 4.608, 20.708], [9.99, 8.139, 24.334], [7.588, 9.89, 22.331], [2.862, 7.022, 14.48], [0.925, 1.136, 22.804], [1.174, 6.213, 18.729], [6.181, 4.636, 22.812], [8.97, 7.989, 20.079], [3.591, 2.886, 23.908], [2.294, 4.642, 24.287], [8.089, 5.169, 15.106], [7.594, 6.38, 22.329], [6.433, 4.691, 20.693], [5.132, 8.144, 18.962], [5.064, 2.886, 22.518], [5.063, 9.889, 22.526], [10.316, 6.39, 22.521], [2.292, 1.136, 24.277], [9.989, 4.642, 24.337], [2.486, 9.961, 20.223], [3.913, 6.383, 18.59], [8.844, 6.387, 23.914], [6.179, 1.139, 22.815], [9.987, 1.132, 24.332], [8.843, 2.888, 23.919], [6.489, 6.509, 18.743], [2.339, 2.89, 22.324], [2.391, 2.806, 20.258], [6.295, 4.752, 14.384], [7.595, 2.887, 22.332], [5.4, 4.679, 16.889], [10.315, 2.89, 22.528], [1.272, 3.005, 18.593], [7.904, 9.838, 20.123], [10.309, 9.887, 22.516], [7.548, 8.136, 24.282], [10.449, 4.519, 18.913], [2.339, 9.884, 22.324], [2.343, 6.386, 22.324], [7.872, 2.808, 20.13], [5.324, 4.822, 18.988], [4.734, 1.141, 24.336], [2.767, 9.767, 16.841], [3.591, 6.386, 23.912], [3.67, 4.42, 20.085], [3.143, 2.147, 15.604], [2.506, 6.366, 20.194], [9.244, 0.915, 16.329], [9.126, 3.0, 18.535], [8.961, 1.063, 20.144], [0.93, 4.641, 22.81], [6.425, 8.158, 20.708], [2.296, 8.139, 24.281], [6.5, 9.688, 18.643], [1.205, 8.159, 20.572], [8.842, 9.886, 23.913], [7.545, 1.141, 24.292], [7.757, 6.446, 20.324], [3.64, 1.251, 20.217], [4.736, 4.632, 24.331], [0.929, 8.14, 22.806], [6.177, 8.138, 22.812], [6.617, 1.26, 16.92], [6.519, 1.14, 20.626], [8.955, 4.818, 20.249], [3.829, 9.855, 18.542], [1.171, 1.097, 20.679], [10.282, 3.711, 15.394], [1.285, 7.511, 15.074], [1.097, 4.878, 12.773], [5.651, 0.579, 13.953], [6.357, 3.072, 18.678], [1.231, 4.295, 14.414], [5.855, 2.875, 16.814], [5.828, 8.339, 15.549], [1.76, 7.979, 16.703], [0.77, 9.106, 14.535], [8.982, 9.786, 18.225], [1.474, 8.092, 12.292], [5.282, 1.025, 18.808], [5.477, 6.59, 15.027], [0.249, 6.081, 15.038], [3.702, 8.148, 20.385], [7.209, 9.319, 15.734], [5.711, 2.961, 15.016], [9.558, 5.571, 17.334], [2.108, 0.092, 12.742], [4.364, 7.322, 13.658], [3.695, 6.08, 16.419], [10.591, 8.139, 18.585], [4.164, 2.385, 17.308], [10.361, 1.189, 18.264], [4.616, 8.218, 16.83], [2.663, 4.237, 15.438], [1.691, 1.025, 16.374], [1.337, 9.929, 18.497], [7.831, -0.051, 16.915], [9.868, 1.631, 14.534]]}, "notes_on_the_results": {"known_limit": "Where our DFT code holds a lanthanide's 4f shell in the core, it uses pslibrary's PAW files with an added f projector. That projector was set by agreement with VASP, so a repeat in VASP isn't wholly independent. "}, "run_times": ["melt and quench of 2 cells with the learned potential PET-MAD, 64 runs (174 atoms): 2,247 to 5,195 s each on 4 vCPUs (AMD EPYC, Intel Xeon).", "r²SCAN relaxation in our DFT code, 128 runs (174 atoms): 154 to 872 s each on 16 vCPUs (AMD EPYC, Intel Xeon).", "HSE06 single point in our DFT code, 4 runs (174 atoms): 819 to 1,365 s each on 16 vCPUs (AMD EPYC, Intel Xeon)."]}